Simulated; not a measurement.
{"reaction": "GeH3(OiPr) → GeH3 + OiPr", "what": "Loss of OiPr from isopropoxygermane as a radical, in the gas", "ligands": {"OiPr": "isopropoxo"}, "about": "Each species is calculated as one uncharged molecule in vacuum, in its lowest form found, whatever its form in a real solid, liquid or vapour. Molecules are chosen to fill series, and some have never been made.", "series": ["Loss of OiPr from MH3(OiPr) as a radical, in the gas", "Loss of X from GeH3X as a radical, in the gas", "Loss of OiPr from Ge(OiPr)Z3 as a radical, in the gas"], "method": {"program": "The DFT code, in Gaussian basis sets, with all electrons and scalar relativity (X2C).", "structures": "Shapes, conformers and spins were searched with the learned potential OrbMol-v2. The lowest few of each spin were then relaxed in PBE0-D3(BJ), which also gave the harmonic vibrations. That used x2c-TZVPPall on C and H, and the energies' basis on other atoms.", "energies": "Single points on those structures, each with a search for lower electronic states, in x2c-TZVPPall (quadruple zeta from K on) with added diffuse functions, and with no counterpoise correction. Open shells are unrestricted, and so is a singlet where that lowers it. Each species has the spin that is lowest in ωB97M-V, which is the main method. ωB97M(2) is a double hybrid.", "CCSD(T)": "On restricted Hartree–Fock orbitals, in x2c-TZVPPall, plus MP2's change on going to x2c-QZVPPall with added diffuse functions. Hf to Hg instead have cc-pwCVTZ-PP and cc-pwCVQZ-PP, with core potentials. The valence is correlated, with any shells just under it, and the rest is frozen. It isn't extrapolated to a complete basis.", "thermal_terms": "An ideal gas at 1 bar, of rigid rotors with PBE0-D3(BJ)'s unscaled harmonic vibrations. The entropy of modes under about 100 cm⁻¹ is damped by Grimme's formula. Only one conformer counts, so entropies and free energies of floppy molecules are rough. All the methods share these terms, and the spin–orbit shift.", "charges_and_bond_orders": "Intrinsic charges and spin populations come from the DFT code's own form of intrinsic atomic orbitals, and bond orders are Wiberg–Mayer indices in similar orbitals.", "spin_orbit_coupling": "Only degenerate radicals' first-order lowering is counted, from their PBE0 orbitals, or for a free atom from the DFT code's built-in PBE atom."}, "check_against_measurements": "This reaction counts as unchecked, as the check had too few cases like it. On 36 measured main-group bond enthalpies (nearly all to H, halogens or alkyls, and none of them to Ga or In), ωB97M-V is off by a mean of 10 kJ/mol (3.1%), and passes the marks that were set beforehand.", "check_of_the_search": "Of 139 random reactions that were searched again, with 2.5 times the effort and other random starts, 0 of 263 species and 2 of 32 saddles came out over 4 kJ/mol lower. The largest fall in a barrier was 41 kJ/mol (13%). The reaction enthalpies moved by a mean of 0.1 kJ/mol (0.04%). That leaves out 1 whose repeat hadn't ended.", "products_less_reactants": {"enthalpy_at_298_K_kJ_per_mol": {"ωB97M-V": 361.2, "PBE0-D3(BJ)": 348.1, "r²SCAN-D4": 341.0, "ωB97M(2)": 373.7, "CCSD(T)": 374.2}, "agreement": "The 5 values agree on its sign. They span 33 kJ/mol, or 9% of ωB97M-V's.", "its_parts_kJ_per_mol": {"ωB97M-V electronic energy": 375.9, "spin–orbit shift": 0.0, "PBE0-D3(BJ) zero-point energy": -18.3, "heating to 298 K": 3.6}, "PBE0-D3(BJ)_entropy_at_298_K_J_per_mol_K": 162, "ωB97M-V_Gibbs_energy_at_1_bar_kJ_per_mol": {"298 K": 313, "500 K": 279, "700 K": 245}, "D3(BJ)_dispersion's_part_of_PBE0's_value_kJ_per_mol": 8.3}, "the_broken_bond_in_PBE0-D3(BJ)": {"ligand": "OiPr", "distances_Å": {"Ge–O": 1.775}, "bond_order": 0.8, "relaxed_force_constant_N_per_m": 380, "ligand's_intrinsic_charge_e": -0.43, "ligand's_Bader_charge_e": -0.63, "electronic_energy_to_part_the_unrelaxed_fragments_kJ_per_mol": 368, "their_relaxation_afterwards_kJ_per_mol": {"the rest": 0, "the ligand": -6}}, "ceilings_on_the_rate": {"method": "A rough ceiling, as no path was searched: the equilibrium constant, times the rate at which the two products would rejoin if every collision of hard spheres 5 Å across did so, and at most kT/h. A barrier to rejoining, a change of spin or the need to line up makes the real rate lower, perhaps by powers of ten. It's the forward rate alone, in the high-pressure limit, so a small molecule at a reactor's pressure can be far slower, and a surface far faster. The rates aren't checked against measurements, and an error of 10 kJ/mol changes one 8-fold at 300 °C. The methods share their entropies, whose error can be tenfold too, and isn't in the spread.", "200 °C": {"log10_of_the_rate_per_s": {"ωB97M-V": -21.5, "PBE0-D3(BJ)": -20.0, "r²SCAN-D4": -19.2, "ωB97M(2)": -22.8, "CCSD(T)": -22.9}, "spread_across_methods_in_powers_of_ten": 3.7, "in_ωB97M-V": {"set_by": "the products' parting", "ΔH_kJ_per_mol": 361, "log10_of_the_prefactor_of_exp(−ΔH/RT)_per_s": 18.4}}, "300 °C": {"log10_of_the_rate_per_s": {"ωB97M-V": -14.5, "PBE0-D3(BJ)": -13.3, "r²SCAN-D4": -12.7, "ωB97M(2)": -15.6, "CCSD(T)": -15.7}, "spread_across_methods_in_powers_of_ten": 3.0, "in_ωB97M-V": {"set_by": "the products' parting", "ΔH_kJ_per_mol": 360, "log10_of_the_prefactor_of_exp(−ΔH/RT)_per_s": 18.3}}, "400 °C": {"log10_of_the_rate_per_s": {"ωB97M-V": -9.6, "PBE0-D3(BJ)": -8.6, "r²SCAN-D4": -8.1, "ωB97M(2)": -10.6, "CCSD(T)": -10.6}, "spread_across_methods_in_powers_of_ten": 2.6, "in_ωB97M-V": {"set_by": "the products' parting", "ΔH_kJ_per_mol": 359, "log10_of_the_prefactor_of_exp(−ΔH/RT)_per_s": 18.3}}}, "species": [{"species": "GeH3(OiPr)", "name": "isopropoxygermane", "formula": "C3H10GeO", "spin": "singlet", "starts_relaxed": {"by the learned potential": 24, "by DFT, until clearly higher": 3}, "in_PBE0-D3(BJ)": {"bonds_to_the_centre": [{"ligand": "H", "count": 1, "distances_Å": {"Ge–H": 1.522}, "bond_order": 0.96, "relaxed_force_constant_N_per_m": 277, "ligand's_intrinsic_charge_e": -0.08}, {"ligand": "H", "count": 2, "distances_Å": {"Ge–H": 1.533}, "bond_order": 0.93, "relaxed_force_constant_N_per_m": 263, "ligand's_intrinsic_charge_e": -0.12}, {"ligand": "OiPr", "count": 1, "distances_Å": {"Ge–O": 1.775}, "bond_order": 0.8, "relaxed_force_constant_N_per_m": 380, "ligand's_intrinsic_charge_e": -0.43}], "angles_degrees": {"H–Ge–H": [110, 111, 112], "H–Ge–O": [105, 108, 111]}, "centre's_charge_e": {"intrinsic": 0.74, "Bader": 1.68}, "dipole_moment_D": 1.1, "highest_filled_level_eV": -7.65, "orbital_gap_eV": 7.44, "zero_point_energy_kJ_per_mol": 318.8, "entropy_at_298_K_J_per_mol_K": 367, "strongest_harmonic_infrared_bands_[cm⁻¹,km/mol]": [[842, 203], [1016, 64], [1164, 105], [2130, 213], [2184, 106]], "atoms_Å": "Ge 0.000 0.000 0.000; H -0.149 -1.448 0.444; H -1.341 0.633 -0.391; H 0.992 0.121 -1.161; C 1.587 2.905 0.607; C 0.537 2.263 1.495; C 0.706 2.659 2.946; O 0.609 0.847 1.436; H 1.451 2.626 -0.440; H 2.584 2.585 0.918; H 1.535 3.994 0.672; H -0.458 2.590 1.156; H -0.058 2.184 3.562; H 0.627 3.742 3.063; H 1.685 2.341 3.308"}}, {"species": "GeH3", "name": "germanium trihydride", "formula": "H3Ge", "spin": "doublet", "⟨S²⟩_in_ωB97M-V": 0.751, "starts_relaxed": {"by the learned potential": 16, "by DFT, until clearly higher": 3}, "in_PBE0-D3(BJ)": {"bonds_to_the_centre": [{"ligand": "H", "count": 3, "distances_Å": {"Ge–H": 1.531}, "bond_order": 0.98, "relaxed_force_constant_N_per_m": 261, "ligand's_intrinsic_charge_e": -0.07}], "angles_degrees": {"H–Ge–H": [111]}, "centre's_charge_e": {"intrinsic": 0.21, "Bader": 0.98}, "centre's_intrinsic_spin_population": 0.97, "dipole_moment_D": 0.02, "highest_filled_level_eV": -6.28, "orbital_gap_eV": 3.5, "zero_point_energy_kJ_per_mol": 52.6, "entropy_at_298_K_J_per_mol_K": 230, "strongest_harmonic_infrared_bands_[cm⁻¹,km/mol]": [[697, 41], [858, 100], [2096, 14], [2142, 283]], "atoms_Å": "Ge 0.000 0.000 0.000; H -1.111 -0.764 -0.724; H 1.319 -0.076 -0.774; H -0.406 1.453 0.260"}}, {"species": "OiPr", "name": "isopropoxyl radical", "formula": "C3H7O", "smiles": "CC(C)[O]", "spin": "doublet", "⟨S²⟩_in_ωB97M-V": 0.754}], "run_times": ["search over shapes, conformers and spins, with the learned potential OrbMol-v2, 3 runs (4 to 15 atoms): 13 to 70 s each on 4 vCPUs (AMD EPYC, Intel Xeon).", "PBE0-D3(BJ) relaxations and vibrations, in the DFT code, 3 runs (4 to 15 atoms): 29 to 147 s each on 4 vCPUs (AMD EPYC).", "single points in four functionals, with PBE0's charges and bond orders, in the DFT code, 3 runs (4 to 15 atoms): 13 to 68 s each on 4 vCPUs (AMD EPYC).", "CCSD(T) in a triple-zeta basis, and MP2 in a quadruple-zeta one, in the DFT code (15 atoms): 76 s on 16 vCPUs (AMD EPYC).", "CCSD(T) in a triple-zeta basis, and MP2 in a quadruple-zeta one, in the DFT code (4 atoms): 5 s on 4 vCPUs (AMD EPYC).", "CCSD(T) in a triple-zeta basis, and MP2 in a quadruple-zeta one, in the DFT code (11 atoms): 95 s on 8 vCPUs (AMD EPYC).", "PBE0-D3(BJ) single points of the two unrelaxed fragments, in the DFT code (11 atoms): 7 s on 4 vCPUs (AMD EPYC)."]}